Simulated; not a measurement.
{"formula": "CuPdCl4", "space_group": "P-1", "property": "refractive index and optical absorption", "method": {"name": "r²SCAN+rVV10 by independent particles, moved to HSE06's gap, without excitons, local fields, phonons or spin–orbit coupling", "program": "dft", "known_error": "We have no test on magnets, and in our tests on 54 other crystals with direct gaps over 1.2 eV, it missed the refractive index measured below the gap by 3% on average."}, "notes": ["The onsets share the error of HSE06's gap. In our tests on 44 magnetic insulators of 3d metals, HSE06 missed the measured gap, mostly an edge of absorption, by 0.7 eV on average, and was usually too wide.", "The remaining notes are on the crystal's structure and ground state.", "r²SCAN binds monovalent Cu in halides too weakly against divalent Cu and the metal, by 0.3 to 0.5 eV for each Cu atom in our tests against measurement. So it makes the real CuCl, CuBr and CuI unstable, and halides with less Cu too stable.", "Without a U, the gap in r²SCAN+rVV10 of a compound with moments on an open d shell can be several times too narrow.", "r²SCAN+rVV10 can choose the wrong magnetic order, or give one to a crystal that really has none."], "caution": "Some of these results are doubtful; see the notes after them.", "structure": {"cell": {"a": 3.732, "b": 5.77, "c": 6.525, "alpha": 98.75, "beta": 105.71, "gamma": 95.38}, "sites": [["Cu", "1a", 0, 0, 0], ["Pd", "1b", 0, 0, 0.5], ["Cl", "2i", 0.1606, 0.2767, 0.3083], ["Cl", "2i", 0.3336, 0.2243, 0.8333]], "relaxed_in": "r²SCAN+rVV10", "starting_structure": "a calculated one from the Alexandria database"}, "values": {"refractive_index_at_long_wavelengths": 2.07, "electronic_permittivity": 4.32, "refractive_index_at_589_nm": 2.19, "refractive_index_at_589_nm_by_polarisation": {"at 30° from a": 1.81, "at 35° from b": 2.24, "at 4° from c": 2.51}, "birefringence_at_long_wavelengths": 0.538, "birefringence_at_589_nm": 0.693, "abbe_number": null, "onset_of_direct_absorption_at_1_per_μm_eV": 2.62, "onset_above_band_gap_eV": 0.13, "onset_of_direct_absorption_at_10_per_μm_eV": 2.92, "direct_absorption_at_589_nm_per_μm": 0, "efficiency_of_an_ideal_solar_cell_0.5_μm_thick_by_direct_absorption_percent": 9.8}, "ground_state": {"method": "r²SCAN+rVV10", "program": "dft", "energy_above_hull_meV_per_atom": 15, "magnetic_order": "antiferromagnetic"}, "notes_on_the_results": {"notes": ["Every transition is moved up by 1.73 eV, which makes the least direct gap 2.50 eV, as in HSE06. That is also its band gap, to within 0.02 eV.", "The transition across r²SCAN+rVV10's least direct gap is forbidden or nearly so: its Kane energy 2|p|²/m is under 0.01 eV. The first transition at that point whose mean Kane energy is 1 eV or more lies 3.03 eV higher.", "Some polarisation reaches 1 per μm at 2.58 eV, and at 2.81 eV all of them do, a spread of 0.22 eV. The first polarisation lies at 22° from a and the last at 29° from b, 72° apart.", "Up to 10 eV, the mean ε₂, smoothed by 0.1 eV, has peaks of 2.1 at 3.2 eV, 5.1 at 5.5 eV and 2.7 at 8.6 eV.", "The mean index rises by 0.1703 from 656 to 486 nm, for an Abbe number of 7.0, which doesn't count, since the crystal absorbs at or near those wavelengths.", "The mean indices, the absorption, its onsets and the efficiency are from n and k averaged over the three principal polarisations, whose permittivities are the eigenvalues of the complex tensor. The electronic permittivity is the mean of those eigenvalues in the static limit, and so needn't be the mean index squared.", "Sunlight (AM1.5G) offers 6.3 mA/cm² above the band gap of 2.49 eV, of which a film 500 nm thick on a mirror, with no reflection at its front, absorbs 4.9. With only the radiative loss of a perfect absorber with that gap, a film's efficiency would be 9.8%. That is as uncertain as the absorption near the edge.", "The shift exceeds the gap that it corrects, so the strength of the absorption near the edge is uncertain. Where that absorption is strong, the index is uncertain too, even at long wavelengths. In a magnet one shift for all transitions is crude, and those within an ion's own shell, which colour many such crystals, are missing. Local fields would lower the index and the absorption most for light polarised perpendicular to its chains.", "The remaining notes are on the crystal's structure and ground state.", "The crystal's relaxation began in space group C2/m with 6 atoms in the primitive cell, and didn't keep that symmetry."]}, "run_times": {"this_property": ["HSE06 single point with band energies (12 atoms, 32 k-points, bands at 5 k-points, spin-polarised): 2.8 min on 16 vCPUs (Intel Xeon).", "PBEsol+U single point (12 atoms, 12 k-points, spin-polarised): 11 s on 4 vCPUs (Intel Xeon).", "PBEsol+U single point (12 atoms, 12 k-points, spin-polarised): 4 s on 16 vCPUs (Intel Xeon).", "PBEsol+U search for the lowest filling of the orbitals (12 atoms, 12 k-points, spin-polarised, light settings): 8 s on 4 vCPUs (Intel Xeon).", "HSE06 single point with band energies (12 atoms, 32 k-points, bands at 5 k-points, spin-polarised): 7.5 min on 16 vCPUs (Intel Xeon).", "r²SCAN+rVV10 single point with independent-particle optics, 2 runs (12 atoms, 176 k-points, spin-polarised): 94 s (1 k-point for the optics, 28 empty bands) and 53 min (60 empty bands, k·p interpolation between the k-points) on 4 vCPUs (Intel Xeon).", "Together these used 6.4 vCPU-hours."]}}